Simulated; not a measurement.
{"material": "amorphous GaNbO₄ on GaN", "family": "amorphous insulators on GaN and silicon carbide", "design": {"channel": "GaN", "host": "Nb", "guest": "Ga", "share": 0.5, "nitrogen": 0}, "what": "one cell of amorphous GaNbO₄", "formula": "Ga18Nb18O72", "method": "Quenched from the melt with the learned potential PET-MAD, which also gave the vibrations, and relaxed with its cell in r²SCAN (our DFT code). The gap with vibrations is from one snapshot, so its difference from the gap at rest is noisy. A gap is at Γ. It passes over one filled level for every 20 anions, and up to as many empty ones that are spread over fewer than ten atoms. The number of empty levels that are passed over is 3 in r²SCAN, 3 in HSE06, and in dielectric-dependent PBE0 3 at rest and 2 in the snapshot. So those four gaps may not all end on the same level. With 2 empty levels passed over in each, and the same filled ones, the gaps would be 3.96, 5.08, 6.15 and 5.89 eV. Our DFT code is version 0.2.0, and VASP is version 6.6.1, in our patched build r10. PET-MAD gives forces in two ways, as the gradient of its energy and by a quicker direct prediction, which needn't agree with it. This cell was quenched with the gradient, and the glasses in the method's own check against measurements with the direct forces. The optical permittivity is from r²SCAN in VASP.", "check_against_measurements": {"summary": "Barriers for holes were compared with 18 photoemission values from three groups, mostly of simple oxides on GaN. A change of insulator within one group's values was 0.63 eV off, against 1.03 eV for predicting no change, but among the metal oxides alone it was hardly better than predicting no change. Barriers for electrons failed the same check (1.6 eV off, no better than no change), and oxynitrides, the interface's own dipole and the other properties are unchecked.", "properties": {"barrier for holes": {"bar": "missed, with an error in a change of 0.63 eV, where 0.5 was allowed and predicting no change gives 1.03", "least_change_taken_as_resolved": "0.65 eV"}}, "failed": {"barrier for electrons": "an error in a change of 1.63 eV, against a bar of 0.50 and 1.60 for predicting no change"}}, "known_limit": "Against 12 measured cases on GaN and SiC, ten of this method's conduction edges were within about 0.8 eV, as often high as low. MgO's was about 3 eV too low, and that of an oxide of Al and Ti 1.5 eV too high. So a change in the barrier for electrons between insulators was no better than predicting none.", "caveats": ["By our own rule, a cell is partly crystallised if its cations' strongest Bragg peak is over half a perfect crystal's. Glassy ones have 0.15 to 0.4 of it, and some lie between.", "The hybrid's gaps of these glasses can miss those of real films by about 2 eV either way. Silica's is 9.9 eV against a measured 8.9 (Afanas'ev and Stesmans, 2000), and MgO's barriers on GaN are 2.3 eV for holes and 0.1 for electrons, against a measured 1.2 and 2.8 (Supardan and colleagues, 2019)."], "quench_ps": 14.1, "partly_crystallised": false, "density_g_cm3": 4.325, "optical_permittivity_zz": 3.563, "gap_ev": {"r2scan": 3.997, "hse06": 5.116, "dielectric_dependent_pbe0": 6.183, "dielectric_dependent_pbe0_with_vibrations": 5.892}, "cations": {"Ga": {"anions_around": 4.333, "median_bond_angstrom": 1.857}, "Nb": {"anions_around": 5.278, "median_bond_angstrom": 1.927}}, "largest_force_left_ev_angstrom": 0.036, "structure_from_learned_potential": {"lattice_angstrom": [[11.863, 0.0, 0.0], [0.0, 11.863, 0.0], [0.0, 0.0, 11.863]], "sites_fractional": [["O", 0.5937, 0.4096, 0.676], ["O", 0.1298, 0.8125, 0.7187], ["Ga", 0.8663, 0.677, 0.6661], ["O", 0.2648, 0.981, 0.5575], ["O", 0.3636, 0.2193, 0.0003], ["O", 0.1381, 0.1987, 0.1211], ["O", 0.1383, 0.6704, 0.9733], ["O", 0.4637, 0.1013, 0.5902], ["O", 0.1259, 0.2503, 0.665], ["Nb", 0.0667, 0.5362, 0.5318], ["O", 0.3688, 0.5208, 0.3808], ["Nb", 0.997, 0.2253, 0.0506], ["O", 0.5582, 0.2649, 0.0899], ["O", 0.7937, 0.7303, 0.5315], ["O", 0.4261, 0.4612, 0.0698], ["O", 0.878, 0.8216, 0.7154], ["O", 0.9172, 0.2182, 0.1841], ["O", 0.2092, 0.6686, 0.5225], ["Nb", 0.5972, 0.4137, 0.1105], ["O", 0.1038, 0.8655, 0.4712], ["O", 0.9763, 0.8743, 0.9329], ["O", 0.6947, 0.8366, 0.9968], ["Nb", 0.5073, 0.7769, 0.5745], ["Ga", 0.088, 0.8122, 0.0137], ["Nb", 0.0719, 0.5286, 0.9596], ["Ga", 0.0042, 0.8879, 0.7843], ["O", 0.8592, 0.4375, 0.267], ["O", 0.4048, 0.7454, 0.9876], ["Nb", 0.8404, 0.142, 0.5505], ["O", 0.6796, 0.2108, 0.5867], ["Nb", 0.522, 0.1587, 0.9526], ["Nb", 0.3652, 0.395, 0.4749], ["Nb", 0.0463, 0.6676, 0.2563], ["Ga", 0.3033, 0.6581, 0.3929], ["Ga", 0.1648, 0.3324, 0.7956], ["O", 0.2136, 0.0822, 0.3628], ["O", 0.3163, 0.3439, 0.8067], ["O", 0.7665, 0.9822, 0.8287], ["O", 0.5291, 0.3133, 0.8791], ["Ga", 0.9183, 0.2988, 0.3167], ["O", 0.601, 0.8438, 0.4506], ["O", 0.5447, 0.6292, 0.5796], ["Nb", 0.9183, 0.9071, 0.2492], ["Ga", 0.1778, 0.2037, 0.2732], ["O", 0.2154, 0.9012, 0.0235], ["O", 0.9004, 0.1112, 0.9793], ["O", 0.9077, 0.7545, 0.3175], ["Ga", 0.8718, 0.5008, 0.0993], ["Ga", 0.0204, 0.1628, 0.7503], ["O", 0.1995, 0.6773, 0.2791], ["Ga", 0.5999, 0.1014, 0.6596], ["O", 0.7115, 0.4601, 0.4952], ["O", 0.1984, 0.4385, 0.5112], ["Ga", 0.4496, 0.6008, 0.9874], ["O", 0.2858, 0.2437, 0.4822], ["O", 0.7072, 0.6398, 0.3331], ["O", 0.5018, 0.3222, 0.4456], ["O", 0.1972, 0.4201, 0.0266], ["Nb", 0.3676, 0.8877, 0.0436], ["Nb", 0.3531, 0.083, 0.4806], ["O", 0.0193, 0.0163, 0.2829], ["O", 0.5846, 0.6051, 0.066], ["O", 0.0155, 0.5845, 0.3932], ["O", 0.0698, 0.2745, 0.3659], ["O", 0.0733, 0.2333, 0.8804], ["O", 0.2977, 0.3019, 0.2384], ["Nb", 0.2056, 0.8206, 0.5877], ["Ga", 0.6233, 0.3379, 0.5349], ["O", 0.8883, 0.21, 0.679], ["O", 0.3651, 0.7996, 0.6373], ["O", 0.6169, 0.4305, 0.2605], ["O", 0.1065, 0.4733, 0.8164], ["O", 0.5592, 0.1111, 0.8078], ["Nb", 0.7843, 0.9996, 0.9791], ["O", 0.3998, 0.8755, 0.1923], ["Ga", 0.0891, 0.0104, 0.4236], ["Ga", 0.7452, 0.897, 0.7024], ["O", 0.9748, 0.3795, 0.0369], ["Ga", 0.6643, 0.5414, 0.6273], ["O", 0.006, 0.6248, 0.644], ["Ga", 0.1199, 0.2985, 0.5169], ["O", 0.805, 0.9295, 0.3611], ["O", 0.7389, 0.4271, 0.0552], ["O", 0.9779, 0.0822, 0.5043], ["O", 0.455, 0.5471, 0.8446], ["Nb", 0.6786, 0.7323, 0.1081], ["O", 0.3927, 0.4376, 0.6188], ["O", 0.7306, 0.0173, 0.6046], ["Nb", 0.4557, 0.408, 0.776], ["O", 0.661, 0.0892, 0.0116], ["O", 0.827, 0.2423, 0.4276], ["O", 0.0324, 0.0193, 0.7225], ["O", 0.6242, 0.8167, 0.2358], ["O", 0.0357, 0.8063, 0.1632], ["O", 0.9246, 0.5649, 0.9547], ["O", 0.9905, 0.4039, 0.5421], ["Ga", 0.7356, 0.4901, 0.3449], ["O", 0.8071, 0.652, 0.127], ["O", 0.7587, 0.5947, 0.7276], ["Ga", 0.4908, 0.8684, 0.3208], ["O", 0.6035, 0.8395, 0.6826], ["O", 0.8346, 0.9371, 0.1251], ["O", 0.4437, 0.015, 0.9861], ["Nb", 0.7445, 0.7782, 0.3958], ["O", 0.0251, 0.5586, 0.1509], ["O", 0.4425, 0.0097, 0.3776], ["Nb", 0.3136, 0.3384, 0.0852], ["O", 0.4097, 0.768, 0.4156]]}, "structure_after_r2scan": {"lattice_angstrom": [[11.639, 0.329, 0.348], [0.329, 11.597, -0.126], [0.348, -0.126, 11.625]], "sites_fractional": [["O", 0.5962, 0.3873, 0.6528], ["O", 0.1163, 0.8083, 0.7266], ["Ga", 0.871, 0.6466, 0.701], ["O", 0.2379, 0.9789, 0.5543], ["O", 0.3549, 0.2346, 0.9936], ["O", 0.1415, 0.1745, 0.1151], ["O", 0.1423, 0.6796, 0.9635], ["O", 0.4656, 0.9992, 0.5961], ["O", 0.1107, 0.2348, 0.656], ["Nb", 0.0719, 0.521, 0.5264], ["O", 0.3667, 0.5135, 0.3597], ["Nb", 0.0071, 0.2176, 0.0437], ["O", 0.5216, 0.2989, 0.1053], ["O", 0.8126, 0.7589, 0.5832], ["O", 0.4266, 0.4983, 0.0678], ["O", 0.8652, 0.781, 0.7857], ["O", 0.908, 0.2089, 0.1742], ["O", 0.21, 0.6549, 0.5214], ["Nb", 0.5986, 0.4384, 0.0945], ["O", 0.0952, 0.857, 0.4701], ["O", 0.9706, 0.903, 0.9484], ["O", 0.7243, 0.846, 0.0133], ["Nb", 0.5049, 0.7977, 0.5905], ["Ga", 0.0889, 0.8255, 0.0128], ["Nb", 0.0886, 0.5302, 0.9639], ["Ga", 0.9831, 0.8833, 0.793], ["O", 0.8554, 0.4373, 0.257], ["O", 0.4256, 0.766, 0.9741], ["Nb", 0.8308, 0.1149, 0.5493], ["O", 0.6571, 0.17, 0.5604], ["Nb", 0.5187, 0.1732, 0.9508], ["Nb", 0.3758, 0.3875, 0.4583], ["Nb", 0.0498, 0.6782, 0.2613], ["Ga", 0.3089, 0.6586, 0.3862], ["Ga", 0.1772, 0.3048, 0.7806], ["O", 0.2221, 0.1066, 0.3814], ["O", 0.3342, 0.3051, 0.7661], ["O", 0.7604, 0.9807, 0.8411], ["O", 0.5343, 0.3317, 0.8828], ["Ga", 0.9017, 0.2927, 0.3098], ["O", 0.6089, 0.8546, 0.4618], ["O", 0.5525, 0.6452, 0.582], ["Nb", 0.9267, 0.9376, 0.2632], ["Ga", 0.1756, 0.2014, 0.2652], ["O", 0.2113, 0.9181, 0.0021], ["O", 0.8984, 0.1264, 0.9594], ["O", 0.9057, 0.7812, 0.3252], ["Ga", 0.875, 0.4914, 0.0958], ["Ga", 0.9992, 0.1541, 0.7465], ["O", 0.2052, 0.6835, 0.2739], ["Ga", 0.5893, 0.0645, 0.6557], ["O", 0.7138, 0.4557, 0.4744], ["O", 0.1927, 0.3973, 0.497], ["Ga", 0.4511, 0.6126, 0.9597], ["O", 0.3592, 0.2206, 0.5178], ["O", 0.7339, 0.6659, 0.385], ["O", 0.5244, 0.3313, 0.4114], ["O", 0.2119, 0.4361, 0.0477], ["Nb", 0.3612, 0.9038, 0.0407], ["Nb", 0.3617, 0.0673, 0.4866], ["O", 0.0444, 0.0273, 0.2906], ["O", 0.6029, 0.6042, 0.0113], ["O", 0.0147, 0.5933, 0.3984], ["O", 0.055, 0.2846, 0.3475], ["O", 0.0797, 0.211, 0.8698], ["O", 0.2953, 0.3029, 0.2464], ["Nb", 0.1973, 0.8107, 0.5898], ["Ga", 0.6517, 0.3117, 0.4944], ["O", 0.8592, 0.2004, 0.6761], ["O", 0.3508, 0.7992, 0.6479], ["O", 0.6119, 0.4953, 0.2393], ["O", 0.1333, 0.4539, 0.8249], ["O", 0.5464, 0.1165, 0.8021], ["Nb", 0.7911, 0.0134, 0.9883], ["O", 0.3628, 0.8822, 0.1948], ["Ga", 0.1086, 0.011, 0.4405], ["Ga", 0.745, 0.8693, 0.7277], ["O", 0.997, 0.3772, 0.0421], ["Ga", 0.6604, 0.5285, 0.6125], ["O", 0.0178, 0.6041, 0.658], ["Ga", 0.0726, 0.2743, 0.5086], ["O", 0.8338, 0.9692, 0.4093], ["O", 0.748, 0.4108, 0.0447], ["O", 0.9967, 0.1227, 0.5012], ["O", 0.4319, 0.5456, 0.821], ["Nb", 0.6759, 0.7257, 0.0949], ["O", 0.3944, 0.4509, 0.597], ["O", 0.7382, 0.9886, 0.6202], ["Nb", 0.4583, 0.399, 0.756], ["O", 0.6581, 0.1155, 0.0155], ["O", 0.8049, 0.2355, 0.4267], ["O", 0.9783, 0.0072, 0.7034], ["O", 0.5894, 0.793, 0.2193], ["O", 0.0367, 0.8221, 0.1668], ["O", 0.9333, 0.5623, 0.9552], ["O", 0.9708, 0.406, 0.5405], ["Ga", 0.7331, 0.5194, 0.3317], ["O", 0.7941, 0.6362, 0.1481], ["O", 0.7522, 0.562, 0.7228], ["Ga", 0.4702, 0.8659, 0.3083], ["O", 0.5932, 0.8387, 0.7128], ["O", 0.8308, 0.9818, 0.1524], ["O", 0.4468, 0.0289, 1.0], ["Nb", 0.7679, 0.8052, 0.4432], ["O", 0.0302, 0.5716, 0.1506], ["O", 0.455, 0.017, 0.36], ["Nb", 0.338, 0.3559, 0.0988], ["O", 0.4008, 0.7773, 0.4207]]}, "run_times": ["r²SCAN and HSE06 on the channel's crystal in our DFT code (4 atoms): 11 s on 16 vCPUs (Intel Xeon).", "melt and quench of the insulator on the channel with PET-MAD, 10 runs (291 atoms): 817 to 1,413 s each on 16 vCPUs (AMD EPYC, Intel Xeon).", "r²SCAN relaxation of the stack in our DFT code, 10 runs (381 atoms): 419 to 1,259 s each on 16 vCPUs (AMD EPYC, Intel Xeon).", "melt, quench and vibrations of the glass with PET-MAD, on its energy's gradient, 6 runs (108 atoms): 2,719 to 3,807 s each on 4 vCPUs (AMD EPYC).", "r²SCAN relaxation of the glass in our DFT code, 6 runs (108 atoms): 128 to 1,104 s each on 16 vCPUs (AMD EPYC, Intel Xeon).", "levels of the glass in our DFT code, once with HSE06 and twice with dielectric-dependent PBE0, 6 runs (108 atoms): 348 to 615 s each on 16 vCPUs (AMD EPYC, Intel Xeon)."]}